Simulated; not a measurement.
{"formula": "CeYTe3", "space_group": "Cmcm", "property": "relaxed structure and formation energy", "method": {"name": "r²SCAN+rVV10", "program": "our DFT code"}, "notes": ["A learned potential took the relaxation's first steps, and DFT finished it. No distortion of lower symmetry was looked for, except any that an order of spins or orbitals brings, so the crystal may be unstable against one.", "The values with spin–orbit coupling rest on a further run, with no atom moved and the spins started along c. All the others leave it out. In our tests on six compounds, our DFT code and VASP differed by 0.01 eV per atom on average in the coupling's effect on the formation energy.", "The hull is built from a list of measured and predicted phases of these elements, in the same method. Most of those were relaxed by a learned potential and then loosely by DFT, which in a few left the potential's cell as it was.", "In our tests the cohesive energies of 22 transition metals missed by 0.4 eV per atom on average, and a compound carries its elements' errors in proportion.", "A label such as Te1 counts that element's sites, in the structure's order.", "The formation energy is relative to fcc Ce, hcp Y (ferromagnetic in r²SCAN+rVV10, unlike the real metal; the moments lower that metal by about 40 meV per Y atom) and trigonal Te.", "Our list of phases has no other structure of this formula, so none was compared.", "r²SCAN leaves the 4f electron of trivalent Ce at the Fermi level, which can make an insulator a metal. A partly filled 4f shell has several states in r²SCAN, and a calculation can end in one that is up to 0.1 eV per atom above the lowest.", "Beside the open 4f shell of trivalent Ce, Eu or Yb, the gap in r²SCAN+rVV10 usually opens at the 4f levels, and was 4 to 8 times too narrow in our tests on five oxides.", "With spin–orbit coupling a gap in r²SCAN+rVV10 is usually too narrow, so it needn't be nearer the real one than the gap without.", "r²SCAN+rVV10 can choose the wrong magnetic order, or give one to a crystal that really has none.", "The moment on Ce is the spin alone, without the orbital moment, which opposes the spin and is usually larger."], "caution": "Some of these results are doubtful; see the notes after them.", "structure": {"cell": {"a": 4.329, "b": 14.207, "c": 10.812}, "sites": [["Ce", "4c", 0, 0.2494, 0.25], ["Y", "4a", 0, 0, 0], ["Te", "4c", 0, 0.9112, 0.25], ["Te", "8f", 0, 0.3545, 0.5638]], "relaxed_in": "r²SCAN+rVV10", "before_relaxation": {"source": "a calculated one from the Open Quantum Materials Database", "space_group": "Cmcm", "cell": {"a": 4.364, "b": 14.314, "c": 10.879}, "sites": [["Ce", "4c", 0, 0.2494, 0.25], ["Y", "4a", 0, 0, 0], ["Te", "4c", 0, 0.9123, 0.25], ["Te", "8f", 0, 0.3535, 0.5611]]}}, "values": {"formation_energy_eV_per_atom": -1.7, "energy_above_hull_meV_per_atom": 12, "cohesive_energy_eV_per_atom": 4.94, "band_gap_eV": 0.28, "gap_is_direct": false, "least_direct_gap_eV": 0.52, "density_g_per_cm3": 6.11, "volume_Å3_per_atom": 33.25, "magnetic_order": "antiferromagnetic", "kind_of_order_is_decided_in_this_method": false, "net_moment_μB_per_formula_unit": 0.0, "formation_energy_with_spin_orbit_eV_per_atom": -1.69, "band_gap_with_spin_orbit_eV": 0.11, "dimensions_of_bonding": 3, "is_polar": false, "nearest_neighbours_Å": {"Y–Te": 2.98, "Ce–Te": 3.16}, "neighbours": {"Ce": "8 Te (2 at 3.16, 4 at 3.30 and 2 at 3.71 Å)", "Y": "6 Te (2 at 2.98 and 4 at 3.07 Å) [YTe₆ octahedron, angles 85 to 95°]", "Te1": "2 Y at 2.98 Å and 2 Ce at 3.16 Å", "Te2": "2 Y at 3.07 Å and 3 Ce (2 at 3.30 and 1 at 3.71 Å)"}, "lowest_mixture_of_other_formulas": [{"formula": "Ce2Te3", "space_group": "Pnma", "share_of_atoms": 0.5, "formation_energy_eV_per_atom": -1.74, "structure_is_from": "the Materials Project"}, {"formula": "Y2Te3", "space_group": "Fddd", "share_of_atoms": 0.5, "formation_energy_eV_per_atom": -1.685, "structure_is_from": "the Materials Project"}], "energy_above_that_mixture_meV_per_atom": 12}, "notes_on_the_results": {"notes": ["Through its 8 Te, Ce shares faces with 2 Ce, edges with 4 Ce and 6 Y, and corners with 4 Y. Through its 6 Te, Y shares edges with 6 Ce and 2 Y, and corners with 4 Ce and 2 Y (Y–Te–Y 130°).", "The magnetic order is undecided, since the lowest states are too close to rank with confidence.", "The gap depends on the order: in r²SCAN+rVV10 and on the same k-points, another state, with a net moment of 1.0 μB per formula unit, has a gap that is 0.07 eV narrower.", "A distortion to a lower symmetry shifts atoms by up to 0.02 Å, which is averaged out in the structure that is given.", "The band gap is indirect, from Γ to the zone-boundary point k = (0, 1, 0). The least direct gap lies at the zone-boundary point k = (0, 1, 0). Here k is in the reciprocal axes of the conventional cell."], "on_the_method": {"known_error": "On compounds with a large volume per atom in our tests, it missed measured formation enthalpies by 0.06 eV per atom and volumes by 1.7% on average. Its competing phases and elements may have used any of our builds. Put on one zero, their energies agreed within 0.13 meV per atom in nine of ten, but about one magnetic run in fifty ended in another state."}}, "run_times": {"relaxation_and_ground_state": ["The learned potential PET-MAD, first guess at the structure, which DFT may not use (10 atoms): 12 s on 4 vCPUs (AMD EPYC).", "Our DFT code, r²SCAN+rVV10 single point (10 atoms, 48 k-points, spin-polarised): 1.8 min on 4 vCPUs (Intel Xeon).", "Our DFT code, r²SCAN+rVV10 single point, 18 runs (spin-polarised): from 40 s (10 atoms, 144 k-points, light settings) to 9.0 min (20 atoms, 60 k-points) on 16 vCPUs (Intel Xeon), summing to 58 min.", "Our DFT code, r²SCAN+rVV10 relaxation, 3 runs (spin-polarised): from 2.5 min (10 atoms, 108 k-points, 4 steps) to 4.0 min (20 atoms, 36 k-points, 4 steps) on 16 vCPUs (Intel Xeon), summing to 9.2 min.", "Our DFT code, r²SCAN+rVV10 single point (10 atoms, 144 k-points, light settings): 28 s on 4 vCPUs (Intel Xeon).", "Our DFT code, r²SCAN+rVV10 single point with band energies, 3 runs (10 atoms, spin-polarised): from 1.7 min (40 k-points, bands at 13 k-points) to 4.3 min (108 k-points, bands at 149 k-points) on 16 vCPUs (Intel Xeon), summing to 8.3 min.", "Our DFT code, r²SCAN+rVV10+SOC single point with band energies, 2 runs (10 atoms, 40 k-points): 11 min (bands at 13 k-points) and 18 min (with a search for the band edges over many further k-points) on 16 vCPUs (Intel Xeon).", "Together these used 28 vCPU-hours."]}}